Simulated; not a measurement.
{"formula": "BaY6Si3B6O24F2", "space_group": "P3m1", "property": "lattice thermal conductivity", "of": {"temperature_K": 600}, "method": {"name": "the phonons' Boltzmann equation with three-phonon, four-phonon and isotope scattering, and wave-like tunnelling between branches, on forces from r²SCAN", "program": "The DFT code, phono3py 4.13 and FourPhonon 1.3, with our own scripts for the force constants", "known_error": "In our test of r²SCAN near 300 K on 44 crystals that are bonded in three dimensions, it lay typically 13% above single crystals' measured values and 50% above polycrystals', and one in ten was off by a factor of 2."}, "notes": ["The crystal is taken as perfectly ordered, and any mixing of its elements on one kind of site, as in a solid solution, would usually lower the conductivity, and greatly if their masses differ widely.", "The conductivity is a mean over directions, for the perfect lattice as it is at 0 K, whether or not that survives to this temperature.", "The force constants were fitted to the forces in 48 randomly displaced supercells, with Born charges found by perturbation theory with r²SCAN.", "The strongest bonds set the cubic forces' share, which says little of a loosely held atom.", "The carriers' medians are weighted by the heat that each mode carries, and that of the free path needn't be the product of the other two. These medians follow whichever modes still carry the heat, so more scattering can raise them.", "Branches are counted from the lowest at each wavevector.", "The phonons' mesh has 81 wavevectors, and a listed mode's share of the heat is that of all its equivalent wavevectors together. The modes nearest Γ also stand for the longer waves that the mesh misses, so their shares, and those of the lowest frequencies, depend on the mesh.", "Tunnelling between branches is in the conductivity, and is left out of the shares of the heat and of the medians.", "The grains' walls are taken to scatter every phonon.", "An element's sites are numbered in the order in which the structure lists them.", "Wavevectors q are in the reciprocal axes of the conventional cell.", "The remaining notes are on the crystal's structure and ground state.", "The gap in r²SCAN is typically 20 to 30% too narrow, by our tests."], "caution": "Some of these results are doubtful; see the notes after them.", "structure": {"cell": {"a": 10.644, "c": 4.687}, "sites": [["Ba", "1a", 0, 0, -0.0074], ["Y", "3d", 0.2151, 0.7849, 0.0511], ["Y", "3d", 0.7842, 0.2158, 0.0038], ["Si", "3d", 0.4927, 0.5073, 0.6022], ["B", "6e", 0.2505, 0.0002, 0.5223], ["O", "3d", 0.1105, 0.8895, 0.4007], ["O", "3d", 0.4262, 0.5738, 0.8221], ["O", "3d", 0.5694, 0.4306, 0.7713], ["O", "3d", 0.856, 0.144, 0.4076], ["O", "6e", 0.002, 0.263, 0.8243], ["O", "6e", 0.0261, 0.3922, 0.3806], ["F", "1b", "1/3", "2/3", 0.2585], ["F", "1c", "2/3", "1/3", 0.2064]], "relaxed_in": "r²SCAN", "starting_structure": "a calculated one from the Materials Project"}, "values": {"conductivity_W_per_m_K": 2.8, "conductivity_by_axis_W_per_m_K": null, "isotopically_pure_conductivity_W_per_m_K": 2.8, "conductivity_in_100_nm_grains_W_per_m_K": 2.4, "frequency_below_which_heat_is_carried_in_100_nm_grains_cm-1": {"50%": 60, "90%": 255}, "percent_of_heat_by_the_lowest_three_branches_in_100_nm_grains": 64, "lattice_thermal_diffusivity_mm2_per_s": 0.87, "isochoric_heat_capacity_MJ_per_m3_K": 3.25, "heat_carriers": {"median_free_path_nm": 27, "median_speed_km_per_s": 3.6, "median_lifetime_ps": 7.1, "percent_of_heat_capacity_that_carries_half_the_heat": 0.41}, "frequency_below_which_heat_is_carried_cm-1": {"50%": 57, "90%": 197}, "percent_of_heat_by_frequency_cm-1": {"0 to 50": 14, "50 to 100": 66, "100 to 150": 8, "150 to 200": 1, "200 to 250": 2, "250 to 300": 1, "300 to 350": 1, "350 to 400": 0, "400 to 450": 0, "450 to 500": 1, "over 500": 5}, "percent_of_heat_by_branch": {"1": 31, "2": 29, "3": 11, "4": 2, "5": 6, "6": 2, "7 to 126": 19}, "modes_that_carry_the_most_heat": [{"branch": 3, "at": "q = (0, 0, 1/9)", "equivalent_wavevectors": 2, "frequency_cm-1": 54, "speed_km_per_s": 6.4, "lifetime_ps": 17, "percent_of_heat": 10.2}, {"branch": 2, "at": "q = (1/3, 0, 0)", "equivalent_wavevectors": 6, "frequency_cm-1": 54, "speed_km_per_s": 4.2, "lifetime_ps": 7.5, "percent_of_heat": 9.7}, {"branch": 1, "at": "q = (1/3, 0, 1/9)", "equivalent_wavevectors": 6, "frequency_cm-1": 58, "speed_km_per_s": 3.7, "lifetime_ps": 10, "percent_of_heat": 8.3}, {"branch": 1, "at": "q = (0, 1/3, 1/9)", "equivalent_wavevectors": 6, "frequency_cm-1": 56, "speed_km_per_s": 3.9, "lifetime_ps": 8.8, "percent_of_heat": 7.7}, {"branch": 1, "at": "q = (1/3, 0, 0)", "equivalent_wavevectors": 6, "frequency_cm-1": 41, "speed_km_per_s": 3.1, "lifetime_ps": 10, "percent_of_heat": 7.4}, {"branch": 2, "at": "q = (1/3, 0, 1/9)", "equivalent_wavevectors": 6, "frequency_cm-1": 61, "speed_km_per_s": 3.9, "lifetime_ps": 6.8, "percent_of_heat": 6.0}, {"branch": 2, "at": "q = (0, 1/3, 1/9)", "equivalent_wavevectors": 6, "frequency_cm-1": 57, "speed_km_per_s": 3.8, "lifetime_ps": 7.2, "percent_of_heat": 6.0}, {"branch": 5, "at": "q = (1/3, 0, 0)", "equivalent_wavevectors": 6, "frequency_cm-1": 89, "speed_km_per_s": 3.9, "lifetime_ps": 3.7, "percent_of_heat": 4.2}], "heat_capacity_weighted_anharmonic_linewidth_percent_of_frequency": 3.0, "cubic_forces_at_classical_thermal_displacements_percent_of_harmonic": 17, "four_phonon_percent_of_heat_carrying_phonons_scattering": 10, "tunnelling_percent_of_conductivity": 33}, "ground_state": {"method": "r²SCAN", "program": "dft", "energy_above_hull_meV_per_atom": 0, "magnetic_order": "none"}, "notes_on_the_results": {"notes": ["The values by direction aren't settled, since the mesh of phonons is too coarse for them.", "The conductivity would be 8% higher without four-phonon scattering, and unchanged in the relaxation-time approximation.", "Our own correction for the longest sound waves, which phono3py's mesh samples poorly, gives 15% of the conductivity.", "Tunnelling isn't calculated again for the mean values without four-phonon scattering, with one isotope of each element and in grains, but is held at 0.92 W/(m K).", "By the fitted force constants, the lowest optical mode at Γ is 84 cm⁻¹, moving the atoms mostly along c, with 83% of its kinetic energy on Ba; and the lowest mode of the waves that double the cell, at M, is 54 cm⁻¹, moving the atoms mostly along c, with 39% of its kinetic energy on Y (24% on Y1 and 16% on Y2), 32% on O (10% on O6) and 14% on Ba.", "A separate calculation of its harmonic spectrum, by frozen waves, found no imaginary mode at its own wavevectors."]}, "run_times": {"this_property": ["Drawing of randomly displaced supercells: 4 s on 4 vCPUs (Intel Xeon).", "r²SCAN single point, 52 runs: from 13 s (126 atoms, 3 k-points) to 59 s (210 atoms, 4 k-points) on 16 vCPUs (AMD EPYC), summing to 26 min.", "r²SCAN DFPT permittivity and Born charges with their ground state (42 atoms, 36 k-points, further k-points of its own for the field's response): 33 s on 16 vCPUs (AMD EPYC).", "phono3py and FourPhonon, phonon Boltzmann transport with three-phonon scattering and randomly sampled four-phonon processes, after a fit of force constants to given forces (42 atoms, 81 three-phonon q-points): 9.5 min on 16 vCPUs (AMD EPYC).", "Together these used 9.6 vCPU-hours."]}}